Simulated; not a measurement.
{"formula": "SnO2", "space_group": "P4_2/mnm", "property": "point defect", "of": {"defect": "Mo on Sn's site"}, "method": {"name": "HSE06 supercell at one k-point, with the atoms relaxed from where r²SCAN left them after a search in PBEsol, and corrected for its size, with r²SCAN's changes of energy in a larger supercell of 144 atoms", "program": "VASP 6.6.1, with our DFT code for the band gap and the permittivities, and pydefect 0.10.1 for the correction", "known_error": "Twelve levels of V to Ni in five semiconductors, none an oxide or halide, lay 0.2 eV too near the valence band on average and up to 0.75; those tests had no larger supercell, no relaxation in the hybrid and no 4d or 5d guest. This method failed a later check on impurities of many sorts, though it would have passed without the cases in Ge. It missed 11 of 52 measured levels, and we allowed at most a fifth. With each missed one put at a band edge, it was off by 17% of the gap on average, and a guess of mid-gap by 24%. That leaves out 54 more, which it hadn't settled or hadn't been run for. Of the 33 in hosts other than Ge it missed 2, and was off by 9%, against that guess's 24%."}, "notes": ["Charges from +2 to 0 were calculated, in a supercell of 72 atoms whose images lie 9.5 Å apart. There, at one mean-value k-point, away from Γ, VASP relaxed eleven defect structures with PBEsol, and then, with r²SCAN, the best at each charge that the defect held. A relaxation stops, often at its first step in the second functional, once it is predicted to gain under 4 meV more in the first or 8 meV in the second, and that gain is counted. One that runs out of steps may have up to 50 meV left. The size correction (after Kumagai and Oba) uses a static permittivity of 9.6 to 11.9 by axis.", "Each charge's spin was chosen at a k-point that splits degenerate levels, and in PBEsol unless another came close there, so a higher one may be the true one. Only the nearest neighbours are listed, so longer bonds may be left out.", "The remaining notes are on the crystal's structure and ground state.", "The gap of an oxide of Zn, Cd, In or tetravalent Sn in r²SCAN is often half the real one."], "caution": "Some of these results are doubtful; see the notes after them.", "values": {"host_band_gap_eV": 2.84, "stable_charges": [2, 1, 0], "further_charges_may_be_stable": true, "transition_levels": [{"charges": "+2/+1", "above_valence_band_eV": 1.14, "below_conduction_band_eV": 1.7}, {"charges": "+1/0", "above_valence_band_eV": null, "below_conduction_band_eV": null}], "capture_of_a_carrier": {"charge_before": 2, "captures": "electron", "zero_phonon_line_eV": 1.7, "relaxation_energy_eV": 0.83, "mean_phonon_energy_meV": 80, "huang_rhys_factor": 10.3, "classical_barrier_to_nonradiative_capture_eV": 0.23, "emission_peak_if_radiative_eV": 0.87, "emission_width_at_300_K_eV": 0.63}}, "structure": {"cell": {"a": 4.76, "c": 3.201}, "sites": [["Sn", "2a", 0, 0, 0], ["O", "4f", 0.3059, 0.3059, 0]], "relaxed_in": "r²SCAN", "starting_structure": "a measured one from the Crystallography Open Database"}, "ground_state": {"method": "r²SCAN", "program": "our DFT code", "energy_above_hull_meV_per_atom": 0, "magnetic_order": "none"}, "notes_on_the_results": {"notes": ["VASP then relaxed the perfect cell and four of the defect's structures in HSE06, on the same lattice. The perfect cell's atoms hardly moved. The valence-band top is the perfect cell's highest level, moved by r²SCAN's step from its k-point to the true top, and the gap of 2.8 eV is HSE06's by our DFT code. These values leave out spin–orbit coupling, which hardly changes the ground state's gap.", "A carrier that is widely spread in r²SCAN isn't shown to be localised in the hybrid. In so small a cell its exchange with itself and the size correction then make its level too deep, so that isn't settled.", "With r²SCAN, VASP also relaxed the states that are stable or nearly so in a larger supercell, of 144 atoms whose images lie 13.5 Å apart, and corrected them likewise. That changed their energies by +0.13 eV at +2 and +0.02 eV at +1. HSE06 wasn't run in that cell, and its energies at those charges are given the same changes. A still larger cell might move a level by up to as much again, either way.", "As the Fermi level rises through the gap, the defect's charge goes from +2 to +1, then 0. (+2/+1) lies 1.14 eV above the valence-band top and 1.70 eV below the conduction-band bottom. (+1/0) isn't settled, and came out 2.66 eV above the valence-band top and 0.18 eV below the conduction-band bottom. No negative state was found to be stable in the gap.", "Counting from the valence-band top, the study from r²SCAN's energies, in the same gap, has (+2/+1) at 1.43 eV; (+1/0) not settled.", "At a charge of +2, it has 6 O at 1.90 to 1.95 Å, where Sn had 6 O at 2.06 Å. At a charge of +1, with one unpaired electron and 84% of the atoms' spin on one Mo, it has 6 O at 1.94 to 1.98 Å, where Sn had 6 O at 2.06 Å. At a charge of 0, with two unpaired electrons and 89% of the atoms' spin on one Mo, it has 6 O at 2.00 to 2.04 Å, where Sn had 6 O at 2.06 Å.", "The defect's own relaxation in HSE06 gained 0.01 eV at +2, 0.01 eV at +1 and 0.37 eV at 0.", "At a charge of +2 the defect can capture an electron from the conduction-band bottom, which frees 1.70 eV. The atoms then move, by 1.3 amu^½ Å in mass-weighted distance, and give 0.83 eV to phonons, so the emission peaks at 0.87 eV. Of that relaxation, 0.25 eV is the correction for the cell's size, mostly for the ions' polarisation beyond it. The motion and its forces are only those within the cell. By the forces that set off that motion, the phonons' mean energy is 80 meV, and so the Huang–Rhys factor is 10. That makes the band 0.61 eV wide at half its height in the cold, and 0.63 eV at 300 K. The two states' parabolas cross 0.23 eV up, which is the classical barrier to capture without light. Any error in HSE06's gap passes into these energies. Stiff modes rule the phonons' mean energy, so the Huang–Rhys factor is a lower bound. This isn't the light of a transition within Mo's own d or f shells, which wasn't calculated. In our one test, HSE06 put the emission of C in GaN 0.6 eV too low.", "Where Mo has a partly filled d or f shell, its levels are less sure, since its starting structures and spins come from semilocal functionals, and a hybrid too can misplace such a shell. No run was made at a negative charge, since the search stops where PBEsol shows no level of the defect's own for more electrons, so such a state isn't ruled out.", "HSE06 often makes so wide a gap too narrow, by a few tenths of an eV or, in the widest, by over 2 eV, so levels may lie further from one edge or both than is given, and one just inside the true gap may be missed.", "The functionals r²SCAN and HSE06 agree that this defect can turn positive (a donor level), and that it is stable at a charge of +2, +1 and 0. A level counts here however deep it is, and needn't dope the crystal. Further charges may be stable in each. The one level that can be compared is (+2/+1): r²SCAN and HSE06 put it 50% and 40% of the way up their gaps, and differ by 10% of the gap. Levels that aren't settled in r²SCAN or HSE06 are left out of this comparison, and the functionals may differ more on those. These results aren't independent: the hybrid starts from r²SCAN's structures and spins and tries no other charge, and r²SCAN takes HSE06's band edges. The defect wasn't calculated in DD-RSH-CAM.", "Across a series of dopants on Sn's site in this crystal, r²SCAN, HSE06 and DD-RSH-CAM only partly agree on the trend of the levels that all three give as values. Among 12 dopants, 15 pairs of those levels have the same charges and lie at least 5% of the gap apart in some functional, and all three put 10 of these pairs in the same order. That leaves out any level that one of them doesn't settle, on which they may agree less. On whether a dopant can turn positive, negative, both or neither anywhere in the gap, they agree for 8 of the 12 whose stable charges all three give."]}, "run_times": {"this_property": ["Our DFT code, r²SCAN single point (6 atoms, 175 k-points): 2 s on 4 vCPUs (AMD EPYC).", "Our DFT code, HSE06 single point (6 atoms, 175 k-points): 9 s on 16 vCPUs (AMD EPYC).", "Our DFT code, r²SCAN single point with band energies (6 atoms, 250 k-points, bands at 4 k-points): 5 s on 4 vCPUs (AMD EPYC).", "Our DFT code, r²SCAN DFPT Γ-point phonons, permittivity and Born charges with their ground state (6 atoms, 192 k-points, further k-points of its own for the field's response): 4 s on one H100 GPU.", "pydefect, finite-size charge corrections, 13 runs: 2 to 4 s each on 4 vCPUs (AMD EPYC), summing to 32 s.", "Its runs, timed or not, include those on the perfect crystal, and the semilocal search for the defect's structures."]}}